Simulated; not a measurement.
{"formula": "La2MgZnS5", "space_group": "Cmc2_1", "property": "phonon spectrum", "method": {"name": "harmonic phonons by finite displacements in r²SCAN", "program": "The DFT code for the forces and phonopy 4.13 for the interpolation, with our own scripts for the force constants and sums", "known_error": "In our tests of r²SCAN on insulators without moments, the highest optical frequency at Γ, without any longitudinal shift, was typically 1.3% from the measured one (91 crystals) and the entropy at 298 K 1.2% (62), with nine in ten within about 6 and 4%, but one soft polar mode was 30% too low."}, "notes": ["The force constants are from frozen waves at 6 distinct wavevectors, on a superlattice that is at least 7 Å across.", "The LO–TO splitting is from Born charges and ε∞ found by perturbation theory with r²SCAN.", "The optical frequencies at Γ are without the shift of the longitudinal modes.", "On a superlattice under 10 Å across the displacements may be off by 5% or more, since it has few of the long waves on which they rest.", "The sums over the modes are given whether or not the crystal survives to each temperature, and leave out anharmonicity and thermal expansion.", "An instability between the calculated wavevectors could be missed, as could a weak one to a uniform strain.", "The Debye temperature is that of a Debye spectrum with the same mean frequency, and can lie far from the usual one, which rests on the sound waves.", "The dispersion's lines are in the reciprocal axes of the conventional cell, and run from Γ up to the wave that doubles the primitive cell. A point with * is interpolated, which is least sure for the lowest branches, and can make a real mode imaginary. At ζ = 0 the longitudinal modes have their shift for that direction. On a superlattice under 10 Å across, a low mode with * can be off by half or more, as one was in our test of HfVGe.", "Wavevectors q are in the reciprocal axes of the conventional cell. After ≡ comes the shortest equivalent one.", "The remaining notes are on the crystal's structure and ground state.", "The gap in r²SCAN is typically 20 to 30% too narrow, by our tests."], "structure": {"cell": {"a": 3.962, "b": 16.786, "c": 11.634}, "sites": [["La", "4a", 0, 0.1153, 0], ["La", "4a", 0, 0.1325, 0.3841], ["Mg", "4a", 0, 0.2045, 0.6759], ["Zn", "4a", 0, 0.4448, 0.2333], ["S", "4a", 0, 0.0493, 0.6332], ["S", "4a", 0, 0.2888, 0.0263], ["S", "4a", 0, 0.3123, 0.3279], ["S", "4a", 0, 0.3547, 0.687], ["S", "4a", 0, 0.4968, 0.9119]], "relaxed_in": "r²SCAN", "starting_structure": "a calculated one from the Alexandria database"}, "values": {"has_imaginary_modes": false, "highest_frequency_cm-1": 357, "optical_frequencies_at_gamma_cm-1": [60, 66, 71, 74, 83, 88, 89, 89, 90, 91, 111, 112, 115, 122, 129, 130, 136, 150, 155, 167, 169, 179, 184, 186, 188, 191, 197, 198, 203, 207, 215, 219, 221, 229, 237, 241, 241, 249, 260, 264, 277, 281, 284, 286, 295, 301, 313, 332, 334, 334, 346], "highest_longitudinal_frequency_at_gamma_cm-1": 356, "frequencies_at_zone_boundary_cm-1": {"q = (0, 0, 1/2)": [37, 37, 43, 43, 70, 70, 82, 82, 86, 86, 91, 91, 91, 91, 110, 110, 128, 128, 132, 132, 153, 153, 177, 177, 183, 183, 186, 186, 195, 195, 205, 205, 214, 214, 221, 221, 233, 233, 246, 246, 259, 259, 276, 276, 285, 285, 296, 296, 318, 318, 334, 334, 343, 343], "q = (1, 0, 0) ≡ (0, 1, 0)": [43, 54, 56, 57, 72, 73, 73, 82, 83, 87, 88, 91, 92, 95, 101, 115, 130, 133, 133, 136, 156, 159, 169, 172, 175, 177, 182, 185, 185, 186, 202, 203, 207, 207, 220, 229, 237, 240, 249, 252, 259, 262, 268, 273, 274, 288, 304, 312, 318, 331, 334, 334, 340, 342], "q = (1, 0, 1/2) ≡ (0, 1, 1/2)": [58, 58, 62, 62, 69, 69, 70, 70, 86, 86, 92, 92, 101, 101, 109, 109, 121, 121, 134, 134, 157, 157, 170, 170, 177, 177, 180, 180, 186, 186, 203, 203, 205, 205, 230, 230, 233, 233, 250, 250, 259, 259, 273, 273, 289, 289, 302, 302, 327, 327, 334, 334, 340, 340], "q = (1/2, 1/2, 0)": [74, 77, 80, 81, 84, 86, 88, 88, 94, 95, 101, 116, 129, 133, 137, 140, 152, 156, 165, 165, 171, 172, 176, 178, 183, 187, 199, 202, 205, 206, 209, 214, 220, 220, 225, 229, 233, 236, 245, 247, 254, 257, 261, 266, 279, 283, 284, 285, 301, 302, 313, 316, 347, 356], "q = (1/2, 1/2, 1/2)": [76, 76, 80, 80, 84, 84, 88, 88, 95, 95, 108, 108, 130, 130, 136, 136, 153, 153, 166, 166, 175, 175, 180, 180, 184, 184, 201, 201, 206, 206, 210, 210, 219, 219, 225, 225, 233, 233, 250, 250, 255, 255, 263, 263, 281, 281, 284, 284, 301, 301, 315, 315, 352, 352]}, "dispersion_cm-1": {"(ζ, 0, 0)": {"ζ = 0": [0, 0, 0, 60, 66, 71, 74, 83, 88, 89, 89, 90, 91, 111, 112, 115, 122, 131, 131, 136, 150, 155, 167, 169, 179, 186, 188, 191, 191, 197, 198, 207, 215, 218, 219, 221, 237, 241, 241, 249, 260, 264, 277, 281, 284, 286, 295, 301, 301, 313, 332, 334, 346, 356], "ζ = 1/2*": [74, 77, 80, 82, 84, 85, 88, 88, 94, 94, 100, 116, 129, 134, 138, 139, 152, 157, 163, 166, 169, 175, 176, 178, 183, 187, 200, 202, 205, 208, 208, 214, 220, 221, 226, 231, 232, 233, 246, 246, 254, 256, 261, 265, 280, 283, 283, 286, 300, 302, 313, 316, 347, 357], "ζ = 1": [43, 54, 56, 57, 72, 73, 73, 82, 83, 87, 88, 91, 92, 95, 101, 115, 130, 133, 133, 136, 156, 159, 169, 172, 175, 177, 182, 185, 185, 186, 202, 203, 207, 207, 220, 229, 237, 240, 249, 252, 259, 262, 268, 273, 274, 288, 304, 312, 318, 331, 334, 334, 340, 342]}, "(0, ζ, 0)": {"ζ = 0": [0, 0, 0, 60, 66, 71, 74, 83, 88, 89, 89, 90, 91, 111, 113, 119, 122, 129, 131, 136, 155, 167, 169, 169, 180, 184, 186, 188, 191, 198, 200, 203, 207, 219, 221, 225, 229, 237, 241, 247, 260, 264, 275, 277, 282, 284, 295, 298, 313, 332, 334, 334, 338, 347], "ζ = 1/2*": [26, 29, 49, 63, 68, 68, 75, 76, 85, 87, 87, 91, 92, 107, 111, 115, 124, 131, 132, 136, 153, 168, 168, 172, 174, 184, 184, 185, 187, 193, 202, 203, 207, 207, 222, 229, 236, 237, 243, 248, 261, 264, 272, 274, 276, 286, 299, 308, 314, 331, 334, 334, 339, 345], "ζ = 1": [43, 54, 56, 57, 72, 73, 73, 82, 83, 87, 88, 91, 92, 95, 101, 115, 130, 133, 133, 136, 156, 159, 169, 172, 175, 177, 182, 185, 185, 186, 202, 203, 207, 207, 220, 229, 237, 240, 249, 252, 259, 262, 268, 273, 274, 288, 304, 312, 318, 331, 334, 334, 340, 342]}, "(0, 0, ζ)": {"ζ = 0": [0, 0, 0, 60, 66, 71, 77, 83, 88, 89, 90, 91, 91, 112, 113, 115, 122, 129, 131, 136, 150, 155, 167, 179, 184, 185, 186, 188, 191, 197, 203, 207, 215, 219, 220, 221, 229, 237, 241, 249, 255, 261, 270, 281, 283, 286, 295, 301, 313, 325, 334, 334, 338, 346], "ζ = 1/4*": [19, 23, 36, 53, 59, 75, 80, 84, 88, 89, 89, 92, 92, 101, 111, 112, 125, 129, 130, 135, 152, 154, 170, 180, 182, 185, 186, 187, 191, 197, 204, 206, 215, 217, 219, 222, 231, 236, 242, 250, 252, 262, 272, 280, 284, 286, 295, 298, 315, 323, 334, 334, 340, 346], "ζ = 1/2": [37, 37, 43, 43, 70, 70, 82, 82, 86, 86, 91, 91, 91, 91, 110, 110, 128, 128, 132, 132, 153, 153, 177, 177, 183, 183, 186, 186, 195, 195, 205, 205, 214, 214, 221, 221, 233, 233, 246, 246, 259, 259, 276, 276, 285, 285, 296, 296, 318, 318, 334, 334, 343, 343]}}, "density_of_states": {"bin_width_cm-1": 20, "percent_of_modes": [0, 0, 2, 7, 11, 6, 7, 4, 9, 7, 9, 8, 7, 5, 7, 4, 3, 4]}, "mean_frequency_cm-1": 191, "mean_frequency_by_element_cm-1": {"La": 109, "Mg": 216, "Zn": 147, "S": 227}, "debye_temperature_of_the_mean_frequency_K": 366, "widest_gap_cm-1": 0, "zero_point_energy_meV_per_atom": 35.4, "vibrational_free_energy_meV_per_atom": {"50 K": 35, "100 K": 32, "200 K": 15, "298 K": -12, "600 K": -137, "1000 K": -362}, "vibrational_entropy_J_per_K_mol_atoms": {"50 K": 2.7, "100 K": 9.6, "200 K": 22.0, "298 K": 30.8, "600 K": 47.5, "1000 K": 60.1}, "isochoric_heat_capacity_J_per_K_mol_atoms": {"50 K": 5.9, "100 K": 14.1, "200 K": 21.0, "298 K": 23.0, "600 K": 24.4, "1000 K": 24.8}, "isochoric_specific_heat_at_298_K_J_per_g_K": 0.392, "mean_on_site_force_constant_N_per_m": {"La": 115, "Mg": 72, "Zn": 112, "S": 106}, "rms_displacement_along_one_axis_at_298_K_Å": {"La": 0.084, "Mg": 0.102, "Zn": 0.103, "S": 0.088}, "rms_displacement_along_one_axis_at_0_K_Å": {"La": 0.036, "Mg": 0.06, "Zn": 0.048, "S": 0.051}, "rms_displacement_by_axis_at_298_K_Å": {"La": {"a": 0.073, "b": 0.088, "c": 0.09}, "Mg": {"a": 0.108, "b": 0.096, "c": 0.102}, "Zn": {"a": 0.09, "b": 0.122, "c": 0.095}, "S": {"a": 0.086, "b": 0.089, "c": 0.09}}}, "ground_state": {"method": "r²SCAN", "program": "dft", "energy_above_hull_meV_per_atom": 15, "magnetic_order": "none"}, "notes_on_the_results": {"notes": ["The zone's boundary is listed only where a wave doubles the cell. The softest mode there has 58% of its kinetic energy on La, 25% on S and 13% on Zn, and moves the atoms mostly along b.", "The spectrum has no gap wider than 6 cm⁻¹."]}, "run_times": {"this_property": ["r²SCAN single point (18 atoms, 80 k-points): 35 s on 4 vCPUs (AMD EPYC).", "r²SCAN single point, 144 runs: from 12 s (18 atoms, 80 k-points) to 36 s (36 atoms, 40 k-points) on 16 vCPUs (AMD EPYC), summing to 62 min.", "r²SCAN DFPT permittivity and Born charges with their ground state (18 atoms, 81 k-points, further k-points of its own for the field's response): 41 s on 16 vCPUs (AMD EPYC).", "phonopy, phonon spectrum and thermal properties from given force constants (18 atoms): 3 s on 4 vCPUs (AMD EPYC).", "phonopy, phonon density of states from given force constants (18 atoms): 2 s on 4 vCPUs (AMD EPYC).", "phonopy, phonon dispersion from given force constants (18 atoms): 1 s on 4 vCPUs (AMD EPYC).", "Together these used 17 vCPU-hours."]}}